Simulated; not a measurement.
{"formula": "Ca4Sb6O19", "space_group": "I23", "property": "orbital make-up of the electronic states", "method": {"name": "r²SCAN, with Löwdin's projections of the states", "program": "our DFT code", "known_error": "In our tests on 61 crystals, our DFT code and VASP agreed within 0.05 eV on a centre and 1 point on a share nine times in ten, but another choice of orbitals often changes a share by 10 to 60% of itself, and typically moves a centre by 0.1 eV, or by 0.3 for an early metal's d and 0.7 for a metal's p."}, "notes": ["Our DFT code projects the states on free atoms' orbitals, made orthogonal by Löwdin's method, and our own script averages over energy, so counts and shares are approximate.", "A shell's centre is the mean energy of the middle 80% of its filled states, over all its element's atoms, and its marks are the means around their 10% and 90% points. Its count includes its share of the bonds, so a formally empty shell has one too.", "What a shell has below the lowest energy that is counted, as in the 2s bands of N, O and F, is left out, so its count can be short.", "Energies are from the valence-band top, and states are counted down to −12 eV, or −17 for Sb 5s. A shell may have gaps between its marks, so its centre is a mean and needn't be a level. Weight in a distant band can pull a mark far out, and the centre too.", "The shares of the highest filled and the lowest empty state are means over any states that are degenerate with them. Those within 0.3 eV can differ, since a flatter band nearby can outweigh that state.", "The empty d shell of Ca is projected on for the shares, and not for the counts.", "The d shell of Ca is wide enough to take in part of the neighbours' states, so its weight in the filled states can be too high.", "These states are calculated without spin–orbit coupling, which would split Sb 5p.", "The remaining notes are on the crystal's structure and ground state.", "The gap in r²SCAN is typically 20 to 30% too narrow, by our tests."], "caution": "Some of these results are doubtful; see the notes after them.", "values": {"filled_shells": {"Sb 5s": {"electrons_per_atom": 0.7, "centre_eV": -8.02, "lower_mark_eV": -9.0, "upper_mark_eV": -5.8}, "Sb 5p": {"electrons_per_atom": 1.1, "centre_eV": -4.58, "lower_mark_eV": -6.3, "upper_mark_eV": -2.7}, "O 2p": {"electrons_per_atom": 5.1, "centre_eV": -2.2, "lower_mark_eV": -5.7, "upper_mark_eV": -0.4}}, "shares_within_0.3_eV_of_the_valence_band_top_percent": {"O 2p": 90, "Ca 3d": 7, "the rest": 3}, "shares_within_0.3_eV_of_the_conduction_band_bottom_percent": {"Sb 5s": 33, "O 2p": 25, "Sb 5p": 1, "Ca 3d": 1, "the rest": 40}, "shares_of_the_highest_filled_state_percent": {"O 2p": 99, "the rest": 1}, "shares_of_the_lowest_empty_state_percent": {"Sb 5s": 32, "O 2p": 22, "Ca 3d": 1, "Sb 5p": 1, "the rest": 44}}, "structure": {"cell": {"a": 9.244}, "sites": [["Ca", "8c", 0.1408, 0.1408, 0.1408], ["Sb", "12e", 0.1647, 0.5, 0], ["O", "2a", 0, 0, 0], ["O", "12d", 0.3581, 0, 0], ["O", "24f", 0.0114, 0.2863, 0.3273]], "relaxed_in": "r²SCAN", "starting_structure": "a calculated one from the Alexandria database"}, "ground_state": {"method": "r²SCAN", "program": "our DFT code", "energy_above_hull_meV_per_atom": 73, "magnetic_order": "none"}, "notes_on_the_results": {"notes": ["The rest of the states lies in shells that aren't named, such as most elements' outer s, or in no orbital, as between the atoms. At the conduction-band bottom it is so large that the named shells are a poor description. Most metals' empty p shells aren't projected on, so their neighbours' counts and shares take in part of that weight."]}, "run_times": {"this_property": ["Our DFT code, r²SCAN single point with density of states, 2 runs (29 atoms, 4×4×4 k-mesh, 9×9×9 k-mesh for the density of states): 42 to 58 s each on 16 vCPUs (AMD EPYC).", "Of these, the runs added for the analysis of the shells (methods run: r²SCAN) used 11 vCPU-minutes.", "Of these, the runs added for the analysis of the band edges (methods run: r²SCAN) used 15 vCPU-minutes.", "A calculation may also rest on runs that weren't added for it."]}}